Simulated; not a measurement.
{"formula": "BaAg2SiTe3S", "space_group": "Cm", "property": "Seebeck coefficient against doping and temperature", "of": {"carriers": "electrons"}, "method": {"name": "Boltzmann equation at a constant relaxation time, on r²SCAN's bands with spin–orbit coupling and without rVV10", "program": "The DFT code and BoltzTraP2 26.3.1", "known_error": "In our tests on 18 doped crystals with gaps under 1 eV in r²SCAN, it missed 76 measured coefficients by 24 μV/K in the median, and nine in ten by under 100."}, "notes": ["BoltzTraP2 interpolated the bands from 239 k-points that symmetry leaves distinct, and misses further points near the edges by about 1 meV.", "Each mass is that of one parabolic band with as many electrons and the same conductivity or Seebeck coefficient. Those are of the electrons alone, and count the undoped crystal's own among them.", "The values without an axis are for grains of all orientations side by side. In so low a symmetry the axes are the conductivity's principal ones, which are found anew at each doping and temperature.", "While one sign of carrier conducts, the coefficient depends on how the relaxation time changes with energy, and not on its length. The second set of values has scattering in proportion to the density of states, which in doped crystals missed measurements by more, nearly always falling short, and sometimes had the wrong sign.", "Doping only moves the Fermi level in the static crystal's bands, which is crude at 10²¹ per cm³. Phonon drag and polarons are left out, and whether the crystal can be so doped or so heated isn't calculated.", "The remaining notes are on the crystal's structure and ground state.", "r²SCAN+rVV10 puts Cu's and Ag's filled d levels too high, so such a compound's gap is typically 0.6 to 1.1 eV too narrow, and can close."], "caution": "Some of these results are doubtful; see the notes after them.", "values": {"net_doping_per_cm3": [1e+18, 1e+19, 1e+20, 1e+21], "seebeck_coefficient_microvolt_per_K": {"300 K": [-407, -218, -83, -28], "600 K": [-516, -322, -154, -56], "900 K": [-533, -390, -210, -78]}, "seebeck_coefficient_with_scattering_by_density_of_states_microvolt_per_K": {"300 K": [-350, -165, -44, -6], "600 K": [-443, -249, -84, -5], "900 K": [-435, -303, -124, -8]}, "seebeck_coefficient_by_axis_microvolt_per_K": {"best conducting": {"300 K": [-405, -215, -81, -30], "600 K": [-512, -318, -155, -60], "900 K": [-538, -391, -221, -83]}, "second": {"300 K": [-410, -221, -87, -28], "600 K": [-524, -330, -163, -54], "900 K": [-540, -401, -213, -75]}, "third": {"300 K": [-407, -219, -80, -23], "600 K": [-512, -316, -140, -49], "900 K": [-516, -372, -188, -71]}}, "conductivity_over_relaxation_time_1e18_per_ohm_m_s": {"300 K": [0.057, 0.57, 5.8, 45], "600 K": [0.057, 0.57, 5.6, 42], "900 K": [0.058, 0.54, 5.2, 39]}, "conductivity_over_relaxation_time_by_axis_1e18_per_ohm_m_s": {"best conducting": {"300 K": [0.067, 0.67, 6.5, 57], "600 K": [0.064, 0.64, 6.3, 54], "900 K": [0.065, 0.6, 6.0, 49]}, "second": {"300 K": [0.058, 0.59, 6.2, 54], "600 K": [0.06, 0.6, 6.2, 50], "900 K": [0.065, 0.6, 5.9, 45]}, "third": {"300 K": [0.047, 0.47, 4.7, 23], "600 K": [0.046, 0.46, 4.4, 23], "900 K": [0.045, 0.42, 3.8, 21]}}, "undoped_seebeck_coefficient_microvolt_per_K": {"600 K": -6, "900 K": -32}, "undoped_seebeck_coefficient_with_scattering_by_density_of_states_microvolt_per_K": {"600 K": 111, "900 K": 78}, "undoped_seebeck_coefficient_by_axis_microvolt_per_K": {"best conducting": {"600 K": 58, "900 K": -10}, "second": {"600 K": -45, "900 K": -40}, "third": {"600 K": -45, "900 K": -53}}, "undoped_conductivity_over_relaxation_time_1e18_per_ohm_m_s": {"600 K": 0.00071, "900 K": 0.022}, "undoped_conductivity_over_relaxation_time_by_axis_1e18_per_ohm_m_s": {"best conducting": {"600 K": 0.00081, "900 K": 0.025}, "second": {"600 K": 0.00075, "900 K": 0.024}, "third": {"600 K": 0.00058, "900 K": 0.016}}, "undoped_carriers_of_each_sign_per_cm3": {"600 K": 6200000000000000.0, "900 K": 2e+17}, "fermi_level_above_the_conduction_band_bottom_eV": {"300 K": [-0.06, 0.01, 0.14, 0.44], "600 K": [-0.17, -0.05, 0.12, 0.42], "900 K": [-0.31, -0.13, 0.08, 0.4]}, "conductivity_mass_in_electron_masses": {"300 K": [0.49, 0.49, 0.49, 0.63], "600 K": [0.5, 0.5, 0.5, 0.67], "900 K": [0.52, 0.52, 0.54, 0.73]}, "seebeck_mass_in_electron_masses": {"300 K": [0.51, 0.52, 0.62, 0.94], "600 K": [0.6, 0.61, 0.68, 0.94], "900 K": [0.69, 0.69, 0.75, 0.9]}, "highest_power_factor_over_relaxation_time_1e10_W_per_m_K2_s": {"300 K": 5.3, "600 K": 17, "900 K": 30}, "doping_at_that_power_factor_per_cm3": {"300 K": 5e+20, "600 K": 4e+20, "900 K": 4e+20}, "seebeck_coefficient_at_that_power_factor_microvolt_per_K": {"300 K": -47, "600 K": -87, "900 K": -124}, "with_a_coefficient_of_at_least_100_microvolt_per_K": {"highest_power_factor_over_relaxation_time_1e10_W_per_m_K2_s": {"300 K": 3.9, "600 K": 16}, "doping_at_that_power_factor_per_cm3": {"300 K": 7e+19, "600 K": 3e+20}, "seebeck_coefficient_at_that_power_factor_microvolt_per_K": {"300 K": -102, "600 K": -101}}, "gap_of_these_bands_eV": 0.86}, "structure": {"cell": {"a": 8.87, "b": 10.448, "c": 6.552, "beta": 129.08}, "sites": [["Ag", "4b", 0, 0.24, 0], ["Ba", "2a", 0.4491, 0, 0.4528], ["Si", "2a", -0.0065, 0, 0.5405], ["Te", "2a", 0.6488, 0, 0.1205], ["Te", "4b", 0.1441, 0.1975, 0.5181], ["S", "2a", 0.0182, 0, 0.8829]], "relaxed_in": "r²SCAN+rVV10", "starting_structure": "a calculated one from the Open Quantum Materials Database"}, "ground_state": {"method": "r²SCAN+rVV10", "program": "dft", "energy_above_hull_meV_per_atom": 59, "magnetic_order": "none"}, "notes_on_the_results": {"notes": ["The undoped crystal's own electrons and holes change the coefficient by 10 μV/K or more up to 10¹⁸ per cm³ at 900 K, and the second set's often at heavier doping and lower temperature too. Those values hang on the gap, and on giving electrons and holes the same relaxation time. r²SCAN usually makes a gap too narrow. HSE06 gives these bands a gap of 1.28 eV.", "The bands have a gap of 0.86 eV, against a gap of 0.85 eV without spin–orbit coupling.", "Within 0.3 eV of their bottom, the conduction bands have minima at the zone-boundary point k = (1, 0, −0.5) (one valley), at Γ (one valley, 0.09 eV higher) and at a point near k = (0.61, 0, −0.04) (2 valleys, 0.26 eV higher). Here k is in the reciprocal axes of the conventional cell. Valleys with a barrier of under 15 meV between them count as one.", "The undoped values hang on the gap, and the coefficient above all on the assumption that electrons and holes have the same relaxation time. At 600 and 900 K the two sets disagree even in its sign, so the bands alone don't settle it. At 600 K they hold only for a perfect crystal, since a real one's defects can outnumber so few carriers. At 300 K the gap is too wide for the sums to give them.", "The highest power factor is sought among the dopings of 10¹⁷ to 10²¹ per cm³ that give the coefficient the carriers' own sign, and leave the Fermi level within 0.5 eV of the gap. At 300 and 600 K its coefficient is under 100 μV/K in size, so the carriers' own conduction of heat would leave a poor thermoelectric."]}, "run_times": {"this_property": ["r²SCAN single point, 2 runs (8 atoms): 12 s (48 k-points) and 32 s (168 k-points) on 4 vCPUs (AMD EPYC).", "r²SCAN single point with band energies, 3 runs (8 atoms, 48 k-points): from 17 s (bands at 11 k-points) to 33 s (bands at 93 k-points) on 4 vCPUs (AMD EPYC), summing to 68 s.", "r²SCAN+SOC single point with band energies, 4 runs (8 atoms, 48 k-points): from 7 s (bands at 5 k-points) to 77 s (bands at 146 k-points) on 16 vCPUs, summing to 2.6 min.", "BoltzTraP2, band interpolation and Boltzmann transport (8 atoms, 8 bands, 239 irreducible k-points): 13 s on 4 vCPUs (AMD EPYC).", "BoltzTraP2, band interpolation and search for valleys (8 atoms, 8 bands, 239 irreducible k-points): 10 s on 4 vCPUs (AMD EPYC).", "Together these used 51 vCPU-minutes."]}}